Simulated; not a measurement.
{"formula": "WRu2Ir", "space_group": "Ama2", "property": "Mössbauer parameters", "of": {"nucleus": "193Ir"}, "method": {"name": "r²SCAN", "program": "dft", "known_error": "These runs use's own PAW data, which differ from the ground state's."}, "notes": ["Spin–orbit coupling is left out, which can move the gradients at and beside W and Ir. In our tests it moved some heavy elements' by next to nothing, and Bi's in Bi₂Se₃ by over half."], "structure": {"cell": {"a": 4.354, "b": 9.502, "c": 5.473}, "sites": [["W", "4b", 0.25, 0.1675, 0], ["Ru", "4b", 0.25, 0.1666, 0.4978], ["Ru", "4b", 0.25, 0.4159, 0.7488], ["Ir", "4b", 0.25, 0.4165, 0.2465]], "relaxed_in": "r²SCAN", "starting_structure": "a calculated one from the Open Quantum Materials Database"}, "values": {"sites": {"Ir": {"isomer_shift_mm_per_s": 1.03, "quadrupole_splitting_mm_per_s": -1.36, "Vzz_1e21_V_per_m2": -8.69, "asymmetry": 0.33, "Vzz_axis": "along a"}}}, "ground_state": {"method": "r²SCAN", "program": "dft", "energy_above_hull_meV_per_atom": 13, "magnetic_order": "none"}, "notes_on_the_results": {"notes": ["The parameters are for atoms at rest. Velocities are for the γ ray of 73 keV. The splitting has the sign of eQVzz, for the ground level's tabulated quadrupole moment Q of +751 mb (Stone, IAEA, INDC(NDS)-0833, 2021).", "By Löwdin's projections in the DFT code, Ir's d orbitals hold 7.83 electrons, and dxy + dx²−y² − (dxz + dyz)/2 − dz² is +0.01, with z along the axis of Vzz. These counts move charge from anions to cations, so they compare only between sites with like neighbours, and to about 0.03 electron. A positive imbalance makes Vzz more positive, but uneven p orbitals, which aren't counted, often outweigh it.", "The isomer shift is against Ir metal, from the density at the nucleus by a straight line that is fitted to the measured shifts of 7 sites. So few sites make the known error itself unsure, and five of them are complex ions, which we calculated in salts of our own choice.", "The remaining notes are on the crystal's structure and ground state.", "The crystal lies 13 meV per atom above another structure of this formula, one built by analogy with a form of WOs₂Ir, in space group Cmcm."]}, "run_times": {"this_property": ["r²SCAN single point with electric field gradients (8 atoms, 3,510 k-points): 4.0 min on 4 vCPUs (Intel Xeon).", "r²SCAN single point with electric field gradients on a coarser k-mesh as a check (8 atoms, 1,728 k-points): 1.7 min on 4 vCPUs (Intel Xeon).", "r²SCAN single point (8 atoms, 864 k-points): 38 s on 4 vCPUs (AMD EPYC).", "Together these used 25 vCPU-minutes."]}}